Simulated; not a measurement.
{"formula": "K2TeO3", "space_group": "P-3", "property": "relaxed structure and formation energy", "method": {"name": "r²SCAN", "program": "dft", "known_error": "On oxides and halides in our tests, it missed measured formation enthalpies by 0.07 eV per atom and volumes by 1% on average. Its competing phases and elements may have used one too. Put on one zero, their energies agreed within 0.13 meV per atom in nine of ten, but about one magnetic run in fifty ended in another state."}, "notes": ["A learned potential took the relaxation's first steps, and DFT finished it. No distortion of lower symmetry was looked for, except any that an order of spins or orbitals brings, so the crystal may be unstable against one.", "The values with spin–orbit coupling rest on a further run, with no atom moved. All the others leave it out.", "The hull is built from a list of measured and predicted phases of these elements, in the same method. Most of those were relaxed by a learned potential and then loosely by DFT, which in a few left the potential's cell as it was.", "A label such as K1 counts that element's sites, in the structure's order.", "The formation energy is relative to bcc K, trigonal Te and O₂ molecules.", "The gap in r²SCAN is typically 20 to 30% too narrow, by our tests."], "structure": {"cell": {"a": 6.293, "c": 7.045}, "sites": [["K", "1a", 0, 0, 0], ["K", "1b", 0, 0, 0.5], ["K", "2d", "1/3", "2/3", 0.1211], ["Te", "2d", "1/3", "2/3", 0.6419], ["O", "6g", 0.1058, 0.3792, 0.7635]], "relaxed_in": "r²SCAN", "before_relaxation": {"source": "a measured one from the Crystallography Open Database", "space_group": "P-3", "cell": {"a": 6.279, "c": 7.069}, "sites": [["K", "1a", 0, 0, 0], ["K", "1b", 0, 0, 0.5], ["K", "2d", "1/3", "2/3", 0.1246], ["Te", "2d", "1/3", "2/3", 0.6443], ["O", "6g", 0.1125, 0.3816, 0.7595]]}}, "values": {"formation_energy_eV_per_atom": -1.635, "energy_above_hull_meV_per_atom": 0, "cohesive_energy_eV_per_atom": 3.72, "band_gap_eV": 3.91, "gap_is_direct": false, "least_direct_gap_eV": 4.13, "density_g_per_cm3": 3.49, "volume_Å3_per_atom": 20.13, "magnetic_order": "none", "formation_energy_with_spin_orbit_eV_per_atom": -1.626, "band_gap_with_spin_orbit_eV": 3.91, "least_direct_gap_with_spin_orbit_eV": 4.13, "dimensions_of_bonding": 3, "is_polar": false, "nearest_neighbours_Å": {"Te–O": 1.86, "K–O": 2.71}, "neighbours": {"K1": "6 O at 2.71 Å [KO₆ octahedron, angles 86 to 94°]", "K2": "6 O at 2.83 Å [KO₆ octahedron, angles 82 to 98°]", "K3": "6 O (3 at 2.75 and 3 at 3.01 Å) and 2 Te at 3.38 and 3.67 Å [3 more O at 3.77 Å]", "Te": "3 O at 1.86 Å and 5 K (1 at 3.38, 1 at 3.67 and 3 at 3.77 Å)", "O": "1 Te at 1.86 Å and 4 K at 2.71 to 3.01 Å"}, "shortest_distances_of_other_pairs_Å": {"K–K": 3.52}, "lowest_mixture_of_other_formulas": [{"formula": "K4TeO5", "space_group": "I4", "share_of_atoms": 0.5, "formation_energy_eV_per_atom": -1.6, "structure_is_from": "OQMD"}, {"formula": "K2Te2O5", "space_group": "P2_1/c", "share_of_atoms": 0.45, "formation_energy_eV_per_atom": -1.487, "structure_is_from": "the Materials Project"}, {"formula": "K2Te", "space_group": "Fm-3m", "share_of_atoms": 0.05, "formation_energy_eV_per_atom": -1.227, "structure_is_from": "the Materials Project"}], "energy_above_that_mixture_meV_per_atom": -104}, "measured": ["Measured at an unlisted temperature: a = 6.279 Å and c = 7.069 Å (Acta Crystallographica B 45, 344, 1989; COD 2107217). The relaxed volume is 0.1% larger. In the measured cell, the relaxed fractional coordinates put every atom within 0.05 Å of its measured place.", "Measured: volume 20.11 Å³/atom (diffraction)."], "notes_on_the_results": {"notes": ["Another structure of this formula, one built by analogy with a form of Na₂TeO₃, in space group P2_1/c, lies 3 meV per atom below the crystal, which counts as a tie, and its volume is about 3% smaller.", "The relaxed crystal is itself among the listed phases, one from the Materials Project, and the Materials Project or the COD lists a sample in its space group.", "No moments survive from a start with parallel spins.", "The band gap is indirect, from A to a point near k = (0.33, 0.33, 0.2). The least direct gap lies at a point near k = (0.32, 0.32, 0.21). Here k is in the reciprocal axes of the conventional cell."]}, "run_times": {"relaxation_and_ground_state": ["r²SCAN single point, 3 runs (12 atoms): from 7 s (36 k-points) to 11 s (180 k-points) on 4 vCPUs, summing to 26 s.", "r²SCAN relaxation (12 atoms, 4×4×4 k-mesh, 5 steps): 10 s on 4 vCPUs (Intel Xeon 6975P-C).", "r²SCAN single point with band energies (12 atoms, 4×4×4 k-mesh, bands at 76 k-points): 7 s on 16 vCPUs (AMD EPYC).", "r²SCAN single point with band energies, 2 runs (12 atoms, 4×4×4 k-mesh): 11 s (bands at 46 k-points) and 20 s (bands at 42 k-points) on 4 vCPUs (AMD EPYC).", "r²SCAN+SOC single point with band energies (12 atoms, 36 k-points, bands at 12 k-points): 9 s on 16 vCPUs (AMD EPYC).", "Together these used 8.7 vCPU-minutes."]}}